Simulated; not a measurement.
{"formula": "Cm2PoO2", "space_group": "I4/mmm", "property": "effective masses", "method": {"name": "r²SCAN without spin–orbit coupling or phonons, as the bare bands' conductivity masses, averaged over each edge's carriers at 300 K", "program": "The DFT code and BoltzTraP2 26.3.1", "known_error": "We have no test on magnets or on f bands, whose masses depend strongly on the functional."}, "notes": ["A carrier's mass is the harmonic mean over directions.", "The distance to the next band is the least at one k-point, among the states within 0.1 eV of the edge.", "The moments are held in their order, which a real crystal may have lost at 300 K. Another order, even of nearly the same energy, can halve or double a heavy mass.", "Values are capped at 50 mₑ. A heavier mass is only rough, and the interpolation's noise can make it far too light.", "In reality an actinide's 5f bands are much changed by spin–orbit coupling and by correlation, which are left out, so the figures for any edge that is made of them are only a rough guide.", "The remaining notes are on the crystal's structure and ground state.", "Rough estimates, from structures that learned potentials relaxed, put some other structures of this formula higher, and DFT didn't calculate them.", "Nearly all the compounds of Cm and Po from which the hull is built are copies of like elements' compounds, so a missing competing phase is likelier than usual.", "The ground state's two gaps alone don't show whether spin–orbit coupling has inverted the bands.", "Without spin–orbit coupling, the gap in r²SCAN of a compound of Pb, Bi or Po can be far wider than the real one, as it is in PbTe and Bi₂Te₃.", "With spin–orbit coupling a gap in r²SCAN is usually too narrow, unless the bands are inverted, so it needn't be nearer the real one than the gap without.", "r²SCAN can choose the wrong magnetic order, or give one to a crystal that really has none."], "caution": "Some of these results are doubtful; see the notes after them.", "structure": {"cell": {"a": 4.045, "c": 12.941}, "sites": [["Cm", "4e", 0, 0, 0.3388], ["Po", "2a", 0, 0, 0], ["O", "4d", 0, 0.5, 0.25]], "relaxed_in": "r²SCAN", "starting_structure": "a guess, made by putting other elements into another crystal's structure, with its cell estimated from like compounds, by learned potentials and a fit to DFT's volumes"}, "values": {"electron_mass_mₑ": 2.6, "electron_masses_by_direction_mₑ": {"in the ab plane": 1.8, "along c": 20}, "electron_density_of_states_mass_mₑ": 3.3, "effective_density_of_conduction_states_at_300_K_per_cm3": 1.5e+20, "distance_to_the_next_conduction_band_of_its_spin_eV": 0.7, "hole_mass_mₑ": 0.46, "hole_masses_by_direction_mₑ": {"in the ab plane": 0.31, "along c": "over 50"}, "hole_density_of_states_mass_mₑ": 2.4, "effective_density_of_valence_states_at_300_K_per_cm3": 9.5e+19, "distance_to_the_next_valence_band_of_its_spin_eV": 0.26}, "ground_state": {"method": "r²SCAN", "program": "dft", "energy_above_hull_meV_per_atom": 0, "magnetic_order": "antiferromagnetic"}, "notes_on_the_results": {"notes": ["Spin–orbit coupling, which is left out, takes much of r²SCAN's gap, so the real masses may be far from these, and even several times lighter.", "Holes: 0.31 mₑ in the ab plane and 140 along c, with a harmonic mean of 0.46. Their density-of-states mass, with all bands and valleys, is 2.43 mₑ. At the edge's own wavevector, the next band of its spin lies 0.33 eV lower. Among the states within 0.1 eV of the edge, that vertical distance falls to about 0.26 eV.", "The magnetic cell is twice as large as the crystal's primitive cell. That folds the bands, so the next band can be the same one, brought from another wavevector.", "The remaining notes are on the crystal's structure and ground state.", "In rougher runs, whose k-points may differ, another magnetic order lies only 2.8 meV per Cm above the one that is given, and has a gap in r²SCAN that is about 0.4 eV wider."]}, "run_times": {"this_property": ["r²SCAN single point with band energies, 6 runs (10 atoms, 243 k-points, spin-polarised): from 17 s (bands at 40 k-points) to 55 s (bands at 320 k-points) on 16 vCPUs, summing to 3.0 min.", "BoltzTraP2, band interpolation and Boltzmann transport (10 atoms, 10 bands, 650 irreducible k-points): 17 s on 4 vCPUs (Intel Xeon).", "Together these used 50 vCPU-minutes."]}}